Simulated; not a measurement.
{"formula": "SrCaSn6", "space_group": "R-3m", "property": "orbital make-up of the electronic states", "method": {"name": "r²SCAN, with Löwdin's projections of the states", "program": "our DFT code", "known_error": "In our tests on 61 crystals, our DFT code and VASP agreed within 0.05 eV on a centre and 1 point on a share nine times in ten, but another choice of orbitals often changes a share by 10 to 60% of itself, and typically moves a centre by 0.1 eV, or by 0.3 for an early metal's d and 0.7 for a metal's p."}, "notes": ["Our DFT code projects the states on free atoms' orbitals, made orthogonal by Löwdin's method, and our own script averages over energy, so counts and shares are approximate.", "A shell's centre is the mean energy of the middle 80% of its filled states, over all its element's atoms, and its marks are the means around their 10% and 90% points. Its count includes its share of the bonds, so a formally empty shell has one too.", "Energies are from the Fermi level, and states are counted down to −17 eV. A shell may have gaps between its marks, so its centre is a mean and needn't be a level. Weight in a distant band can pull a mark far out, and the centre too.", "Densities of states are of both spins, and are converged to about 5%, except beside narrow peaks and in dips. Those at the Fermi level are averaged over about 0.1 eV, so beside a steep edge they take in its tail.", "The rest of the states lies in shells that aren't named, such as most elements' outer s, or in no orbital, as between the atoms. Most metals' empty p shells aren't projected on, so their neighbours' counts and shares take in part of that weight.", "The empty d shells of Sr and Ca are projected on for the shares, and not for the counts.", "The d shells of Sr and Ca are wide enough to take in part of the neighbours' states, so their weight at the Fermi level can be too high.", "These states are calculated without spin–orbit coupling, which would split Sn 5p.", "The remaining notes are on the crystal's structure and ground state.", "r²SCAN puts grey tin, the reference for Sn, about 0.1 eV per atom too far below white tin, the metal (against the real difference in Mehl et al., arXiv:2010.07168). So a metal's formation energy can be about 0.1 eV too high for each Sn atom, as our fit to measured intermetallics also finds, with a wide scatter. That changes its energy above the hull only where elemental Sn is a competing phase."], "values": {"filled_shells": {"Sn 5s": {"electrons_per_atom": 1.7, "centre_eV": -6.81, "lower_mark_eV": -9.8, "upper_mark_eV": -2.3}, "Sn 5p": {"electrons_per_atom": 2.7, "centre_eV": -2.7, "lower_mark_eV": -7.4, "upper_mark_eV": -0.6}}, "states_at_the_fermi_level_per_eV_per_atom": 0.41, "mean_states_per_eV_per_atom_in_ranges_from_the_fermi_level": {"−1.5 to 0 eV": 0.48, "−0.3 to 0 eV": 0.48, "0 to 0.3 eV": 0.34, "0 to 1.5 eV": 0.46}, "shares_at_the_fermi_level_percent": {"Sn 5p": 68, "Sn 5s": 10, "Sr 4d": 10, "Ca 3d": 7, "the rest": 4}, "states_at_the_fermi_level_per_eV_per_atom_of_its_element": {"Sr 4d": 0.32, "Ca 3d": 0.24, "Sn 5s": 0.057, "Sn 5p": 0.37}}, "structure": {"cell": {"a": 6.802, "c": 34.374}, "sites": [["Sr", "6c", 0, 0, 0.2009], ["Ca", "6c", 0, 0, 0.3617], ["Sn", "18h", 0.1494, 0.8506, 0.954], ["Sn", "18h", 0.1547, 0.8453, 0.5489]], "relaxed_in": "r²SCAN", "starting_structure": "a calculated one, made by putting other elements into a structure from the Materials Project or the Crystallography Open Database and relaxing it with the learned potential PET-OMat"}, "ground_state": {"method": "r²SCAN", "program": "our DFT code", "energy_above_hull_meV_per_atom": 73, "magnetic_order": "none"}, "notes_on_the_results": {"notes": ["Within 1.5 eV of the Fermi level the density of states, per eV and atom and averaged over about 0.1 eV, is highest (0.69) at +1.40 eV. Within 1.5 eV of the Fermi level it is lowest (0.31) at +0.25 eV."]}, "run_times": {"this_property": ["Our DFT code, r²SCAN single point with density of states, 2 runs (16 atoms, 6×6×6 k-mesh, 12×12×12 k-mesh for the density of states): 92 s to 1.8 min each on 16 vCPUs (Intel Xeon).", "Of these, the runs added for the analysis of the shells (methods run: r²SCAN) used 28 vCPU-minutes.", "Of these, the runs added for the analysis of the Fermi level (methods run: r²SCAN) used 25 vCPU-minutes.", "A calculation may also rest on runs that weren't added for it."]}}